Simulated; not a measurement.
{"step": "SiH* → H* + Si*", "covered_by": "F*, 24 in the cell, or 17.7 a nm²", "face": "Mo₃Si(110)", "about": "Part of a network of reactions for the thermal atomic layer deposition of Mo3Si on itself. The slab was cut from the crystal at rev-vdW-DF2's lattice (a = 4.891 Å), and is 6.7 Å thick, with its lowest 44% of atoms held and Si outermost. In rev-vdW-DF2 it had the lowest surface energy of 15 endings of 5 low-index faces that aren't polar, each in its smallest cell, at chemical potentials midway between those of the film's equilibria with its two neighbouring solids. In rev-vdW-DF2's tests of this slab with Cl, CO and an adatom, a finer k-mesh than the energies' moved an energy of adsorption by up to 0.008 eV (0.5%), a wider cell (where the site was the same) by 0.005 eV (0.3%), and more held layers by 0.05 eV (3.1%), where the percentages are of those energies' mean size.", "method": "Plane-wave PAW DFT in our DFT code. rev-vdW-DF2 made the structures and vibrations, from starts that learned potentials proposed, and r²SCAN+rVV10, optB88-vdW and RPBE are single points on those structures. optB88-vdW is close kin to rev-vdW-DF2, so their agreement shows little. RPBE has no dispersion, so it binds large fragments too weakly, to the slab and to each other. A star marks what is adsorbed. Energies are electronic, with no zero-point energy unless they say so. PET-MAD ran with D3 dispersion. The slab is Mo48Si24, with its lowest 32 atoms held, in a cell of 1.35 nm² by 22.5 Å, with a dipole correction. Its k-mesh is 2×2 shifted for structures and 3×3 shifted for energies, which are extrapolated from a Gaussian smearing of 0.2 eV. Each energy had a search for lower electronic states. rev-vdW-DF2's also tested for a magnet, and the other methods have spin only where it found one. In a bond or a structure the slab's atoms are marked (s) and the layer's (l), and z is from the slab's highest atom under the layer alone. Atoms count as bonded within 1.22 times the sum of their covalent radii plus 0.1 Å, and hollows of different stacking aren't told apart. Wavenumbers are with the slab held still, so by the reduced mass the stretch of a bond to one of its atoms is too low, by up to about half where that atom is much the lighter. The layer is held still too, so the stretch of a heavy atom's bond to one of its light atoms can be several times too low. The layer's copies are spectators, and whatever the equation names is added to them. Every structure has that same count, which stay whole on the slab but are arranged anew, and its energy is taken against the layer alone, as its own search arranged it, which needn't be the lowest way. What is added can squeeze the spectators into the rest of a small cell, which can cost more than on a wide face at this coverage. Only a metal atom that is added, bare or in a complex, may bond to spectators, and not if one of its ligands is their like. Any other bond to one counts as another species, and so as another step. Whether such a layer would form, or last at a process's temperature, isn't tested here. Each reactant and product is at its lowest found, in a cell of its own with the whole layer.", "the_layer_alone_in_rev-vdW-DF2": {"copies_by_their_bonds": {"F to 1 Mo and 1 Si": 16, "F to 1 Si": 8}, "it_rebuilds_the_face": "It moves atoms of the slab by up to about 0.9 Å."}, "search": "The learned potential PET-MAD began 18 scans and 40 guesses with the bonds half made, tried tops in 96 further arrangements of the spectators, and refined the lowest.", "known_errors": ["Against 15 barriers of small molecules on Ru, Rh, Ir and NiAl, derived from measurements (three are those of functionals that match molecular beams, one of them RPBE), the mean absolute error was 0.41 eV (46% of the mean size) in rev-vdW-DF2, 0.50 (55%) in r²SCAN+rVV10, 0.35 (39%) in optB88-vdW and 0.16 (18%) in RPBE. On average rev-vdW-DF2 put the 7 from the gas 0.56 eV (77%) too low, the 5 splittings on the surface 0.29 eV (31%) too low and the 3 recombinations 0.28 eV (22%) too high. In rev-vdW-DF2, 29 differences between them of over 0.2 eV (0.87 on average) were 58% off, and 86% had the right sign. So rev-vdW-DF2 missed our pass mark (0.2 eV and 25%, with differences under 50% off and 85% right in sign). RPBE met it. Trends between faces are barely tested. No measured case had a halogen, a precursor or a large ligand, or was on Mo or a silicide.", "That check is of clean faces. Among spectators only two values were checked, water's binding among O on Ru and CO's barrier to burning among O on Rh (with 0.44 of a layer, against the measured 0.5), and the mean absolute error was 0.18 eV (20% of the mean size) in rev-vdW-DF2, 0.33 (37%) in r²SCAN+rVV10, 0.18 (21%) in optB88-vdW and 0.27 (30%) in RPBE. These are too few for a pass.", "A lower arrangement may exist. A fragment that is no step's reactant has seldom had such a start.", "Of 161 random states and tops on covered faces, a search twice as long from another seed found one lower by over 0.1 eV for 29 (18%), by 1.12 eV at most, and only a higher one for 25. It found one for 1 of the 2 that had none.", "In 14 random cases with no spin in the narrower cells, VASP's r²SCAN+rVV10 gave the saddles' heights over their two ends within 0.008 eV of this program's on average (1.0% of their mean size), and 0.04 eV at worst."], "outcome": "Its barrier is unknown, which doesn't show that the step is slow. At the top that was found, a spectator had reacted or been pushed off, or an atom of the slab had left its site. That may mean that the layer leaves it no room or reacts with it, or only that the search failed.", "reaction_energy_eV": {"covered": {"rev-vdW-DF2": 0.99, "r²SCAN+rVV10": 0.81, "optB88-vdW": 1.15, "RPBE": 1.01, "range": "0.34 eV, 34% of their mean size (0.34 eV without RPBE)", "signs": "agree"}, "clean": {"rev-vdW-DF2": 0.02, "r²SCAN+rVV10": 0.04, "optB88-vdW": 0.14, "RPBE": 0.16}}, "doubts": ["Some of these results are doubtful; see the notes after them."], "notes_on_the_results": {"doubts": ["SiH*, with the layer, moves an atom of the slab by about 1.71 Å, so it doesn't simply lie on the face as that was cut.", "In rev-vdW-DF2 1 of 6 starts of SiH* didn't stay as they were. The lowest of those moved an atom of the surface by 2.2 Å, 0.68 eV below the given state, which may be short-lived.", "In rev-vdW-DF2 1 of 4 starts of SiH* on the clean face didn't stay as they were. The lowest of those became H* + Si*, 0.14 eV above the given state, which may be short-lived.", "H*, with the layer, moves an atom of the slab by about 1.16 Å, so it doesn't simply lie on the face as that was cut.", "Si*, with the layer, moves an atom of the slab by about 1.66 Å, so it doesn't simply lie on the face as that was cut.", "In rev-vdW-DF2 2 of 3 starts of Si* didn't stay as they were. The lowest of those moved an atom of the surface by 2.3 Å, 3.23 eV below the given state, which may be short-lived."]}, "run_times": ["a search for a fragment's layers with the learned potential PET-MAD (104 atoms): 5,550 s on 16 vCPUs (AMD EPYC).", "anneals by molecular dynamics, and relaxations with a learned potential, and not DFT (96 atoms): 98 s on one shared H100.", "relaxations with a learned potential, and not DFT (96 atoms): 2 s on one shared H100.", "rev-vdW-DF2 relaxation of a slab in our DFT code, 4 runs (96 atoms): 118 to 146 s each on 16 vCPUs (AMD EPYC).", "rev-vdW-DF2 single point on a slab in our DFT code, with a search for lower electronic states, 3 runs (96 to 98 atoms): 34 to 389 s each on 16 vCPUs (AMD EPYC, Intel Xeon).", "a search for a fragment's poses with the learned potential PET-MAD (74 atoms): 130 s on 16 vCPUs (AMD EPYC).", "a search for a step's saddles with the learned potential PET-MAD, 2 runs (74 to 98 atoms): 547 to 2,081 s each on 16 vCPUs (AMD EPYC).", "a search for a fragment's poses among spectators with the learned potential PET-MAD (98 atoms): 1,042 s on 16 vCPUs (AMD EPYC).", "rev-vdW-DF2 search for a saddle and its ends in our DFT code, with the learned potential PET-MAD choosing the steps (98 atoms): 1,135 s on 16 vCPUs (Intel Xeon).", "r²SCAN+rVV10 single point on a slab in our DFT code, with a search for lower electronic states, 2 runs (96 to 98 atoms): 256 to 572 s each on 16 vCPUs (AMD EPYC, Intel Xeon).", "optB88-vdW single point on a slab in our DFT code, with a search for lower electronic states, 2 runs (96 to 98 atoms): 85 to 86 s each on 16 vCPUs (AMD EPYC, Intel Xeon).", "RPBE single point on a slab in our DFT code, with a search for lower electronic states, 2 runs (96 to 98 atoms): 71 to 100 s each on 16 vCPUs (AMD EPYC, Intel Xeon).", "rev-vdW-DF2 force constants of an adsorbate by finite differences in our DFT code (98 atoms): 556 s on 16 vCPUs (Intel Xeon)."]}